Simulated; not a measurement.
{"material": "amorphous Si₆₀Al₂₅B₁₅ oxynitride with 42% N", "family": "silicate glasses and oxynitrides", "design": {"base": "Si", "second": "Al", "second_percent": 25, "third": "B", "third_percent": 15, "fourth": null, "fourth_percent": 0, "nitrogen": 42}, "nominal_atomic_percent": {"Al": 10.05, "B": 6.03, "N": 25.12, "O": 34.68, "Si": 24.12}, "method": "One cell of this glass, which learned potentials quenched from the melt and DFT then relaxed. One cell's values scatter about the glass's. Springs kept the hot anions from pairing. So fast a quench leaves more disorder than a real glass has, and the composition may really crystallise or unmix. VASP then calculated the cells in r²SCAN+rVV10 at one k-point, without spin. A learned potential proposes how the ions follow a strain or a field, and directions in which it slides are pinned. That can leave one cell's modulus a fifth too high. The moduli are Voigt's averages, an upper bound. Neighbours are counted within 1.32 times the cation's usual distance to its three nearest anions, and their means are over the cations. The mean bond length averages each kind of bond's median. The formation energy is from the elements' crystals and molecules, with no correction. The electrons' responses are plain r²SCAN's. The spectrum is of independent electrons on a finer mesh, with the empty bands raised by HSE06's shift. Tauc's line is fitted where α is 30,000 to 200,000 per cm, and no gap is given where it ends well below the cells' lowest transitions. The index is at 633 nm, from ε∞ in a finite field, with that spectrum's dispersion.", "check_against_measurements": {"summary": "Against measurements on dense films and bulk glasses of oxides and oxynitrides, this method's mean error, and its root-mean-square error in a change, were: density 1% low and 5% (45 cases); Young's modulus 18% low and 21% (29 cases); index 1% high and 3% (34 cases); dielectric constant κ 3% low and 37% (76 cases); Tauc gap 13% low and 23% (31 cases, and 1 with no value). Over amorphous materials of all sorts, they were 1% high and 2% for 50 bond lengths, and 1% high and 13% for 53 coordination numbers. No formation energy or thermal conductivity was compared.", "properties": {"density": {"bar": "met", "least_change_taken_as_resolved": "12%"}, "Young's modulus": {"bar": "missed, with an error in a change of 21% (23% among films), against a bar of 11% and 64% for predicting no change", "least_change_taken_as_resolved": "26%"}, "refractive index": {"bar": "missed, with an error in a change of 4.1% among films, against a bar of 3.5% and 19% for predicting no change", "least_change_taken_as_resolved": "7%"}, "dielectric constant κ": {"bar": "missed, with an error in a change of 37% (45% among films), against a bar of 15% and 90% for predicting no change", "least_change_taken_as_resolved": "45%"}, "Tauc gap": {"bar": "missed, with an error in a change of 23%, against a bar of 9% and 39% for predicting no change", "least_change_taken_as_resolved": "26%"}, "mean bond length": {"bar": "missed, with an error in a change of 2.7% among films, against a bar of 2% and 22% for predicting no change", "least_change_taken_as_resolved": "4%"}, "mean coordination number": {"bar": "missed, with an error in a change of 13% (15% among films), against a bar of 10% and 69% for predicting no change", "least_change_taken_as_resolved": "17%"}}}, "caution": "Some of these results are doubtful; see the notes after them.", "atoms_in_the_cell": {"Al": 10, "B": 6, "N": 24, "O": 34, "Si": 23}, "density_g_per_cm3": 2.751, "youngs_modulus_gpa": 143.754, "mean_coordination": 3.923, "mean_bond_length_angstrom": 1.695, "formation_energy_ev_per_atom": -2.077, "static_dielectric_constant": 6.721, "refractive_index": 1.757, "tauc_gap_ev": 4.863, "bulk_modulus_gpa": 104.253, "shear_modulus_gpa": 56.588, "electronic_dielectric_constant": 3.026, "hse06_gap_between_levels_at_gamma_ev": 4.69, "failures": [], "structure_from_the_learned_potential": {"cubic_cell_side_angstrom": 10.41, "positions_angstrom": {"Al": [[7.926, 9.36, 8.542], [3.462, 9.419, 4.135], [5.47, 10.024, 6.835], [3.835, 1.562, 3.617], [3.69, 10.021, 9.25], [9.259, 4.495, 0.694], [5.405, 10.172, 1.693], [6.019, 7.994, 3.686], [5.216, 3.408, 0.868], [0.396, 4.404, 5.669]], "B": [[3.863, 6.76, 4.971], [1.443, 0.858, 5.593], [7.266, 4.511, 6.714], [3.295, 3.553, 5.563], [6.229, 5.944, 0.08], [2.77, 2.538, 7.307]], "N": [[7.251, 6.256, 1.139], [9.865, 7.254, 7.991], [1.919, 1.347, 6.892], [4.232, 3.101, 4.472], [2.031, 3.132, 8.394], [5.455, 4.594, 2.356], [9.398, 8.451, 5.21], [3.961, 3.095, 6.768], [6.562, 3.997, 5.761], [9.783, 5.669, 4.574], [7.267, 6.659, 3.824], [9.626, 5.766, 9.899], [4.95, 0.489, 8.38], [3.403, 8.319, 8.547], [4.94, 0.067, 3.457], [6.055, 4.598, 10.082], [10.388, 4.266, 2.11], [8.278, 8.341, 10.051], [8.074, 0.412, 3.858], [8.472, 3.182, 10.108], [7.891, 4.943, 7.859], [2.246, 9.069, 2.59], [2.264, 0.673, 4.315], [5.932, 1.14, 5.765]], "O": [[1.762, 1.231, 1.645], [1.357, 6.557, 2.244], [4.016, 0.001, 0.585], [3.147, 7.411, 0.59], [7.686, 0.676, 9.244], [6.546, 2.706, 8.211], [8.016, 4.192, 2.861], [2.758, 4.438, 2.672], [7.009, 0.272, 1.493], [5.834, 1.945, 0.152], [3.54, 3.051, 10.405], [2.318, 0.805, 9.596], [4.263, 7.772, 4.098], [0.116, 0.476, 5.539], [5.447, 6.968, 9.979], [1.68, 4.74, 0.269], [9.326, 0.85, 1.019], [2.088, 4.08, 5.414], [8.54, 8.718, 2.209], [10.275, 10.278, 3.089], [10.002, 3.184, 4.653], [1.336, 8.706, 6.686], [9.393, 9.723, 7.632], [3.43, 5.526, 9.024], [3.805, 9.419, 6.057], [4.088, 2.095, 1.969], [6.613, 8.962, 7.56], [4.268, 5.546, 4.625], [6.444, 9.083, 4.97], [3.161, 6.945, 6.107], [10.222, 1.447, 9.052], [6.0, 8.424, 1.885], [0.612, 8.128, 0.271], [0.059, 4.667, 7.317]], "Si": [[3.847, 7.018, 9.585], [9.508, 5.581, 8.194], [8.806, 6.997, 4.497], [1.465, 4.985, 1.863], [1.813, 7.869, 1.412], [10.12, 8.513, 6.885], [9.513, 4.252, 3.558], [1.457, 0.126, 2.813], [6.116, 1.401, 9.094], [8.92, 1.554, 10.023], [2.893, 8.335, 6.933], [1.285, 1.593, 8.508], [7.235, 3.886, 9.125], [3.111, 1.481, 0.72], [8.453, 0.019, 2.159], [9.762, 7.475, 9.782], [5.438, 2.757, 5.877], [2.668, 4.193, 9.542], [7.52, 7.984, 1.128], [9.482, 10.107, 4.565], [6.937, 5.399, 2.633], [4.195, 4.472, 3.416], [6.445, 0.223, 4.454]]}}, "structure_relaxed_by_dft": {"cubic_cell_side_angstrom": 10.395, "positions_angstrom": {"Al": [[7.888, 9.33, 8.528], [3.46, 9.414, 4.111], [5.444, 9.985, 6.83], [3.803, 1.581, 3.623], [3.651, 9.999, 9.249], [9.293, 4.392, 0.79], [5.41, 10.246, 1.676], [6.016, 7.97, 3.658], [5.192, 3.379, 0.892], [0.386, 4.399, 5.679]], "B": [[3.878, 6.757, 4.946], [1.437, 0.853, 5.59], [7.246, 4.487, 6.738], [3.285, 3.568, 5.568], [6.168, 5.967, 0.061], [2.764, 2.536, 7.312]], "N": [[7.133, 6.331, 1.119], [9.848, 7.214, 8.028], [1.911, 1.346, 6.882], [4.229, 3.103, 4.488], [1.991, 3.142, 8.376], [5.58, 4.466, 2.416], [9.377, 8.419, 5.215], [3.948, 3.1, 6.776], [6.577, 3.963, 5.763], [9.829, 5.664, 4.507], [7.277, 6.625, 3.798], [9.561, 5.731, 9.969], [4.925, 0.47, 8.379], [3.358, 8.318, 8.51], [4.935, 0.119, 3.449], [5.998, 4.598, 10.101], [0.172, 4.111, 2.107], [8.251, 8.349, 10.042], [8.057, 0.408, 3.873], [8.444, 3.154, 10.127], [7.843, 4.939, 7.897], [2.231, 9.063, 2.58], [2.244, 0.679, 4.302], [5.922, 1.125, 5.788]], "O": [[1.72, 1.23, 1.628], [1.335, 6.546, 2.239], [3.98, 0.003, 0.596], [3.126, 7.387, 0.566], [7.653, 0.658, 9.232], [6.496, 2.706, 8.249], [8.222, 4.32, 2.572], [2.905, 4.545, 2.625], [7.051, 0.256, 1.496], [5.796, 1.89, 0.199], [3.523, 3.045, 10.372], [2.286, 0.807, 9.58], [4.252, 7.768, 4.055], [0.109, 0.469, 5.547], [5.411, 6.986, 9.886], [1.741, 4.813, 0.241], [9.348, 0.824, 1.011], [2.08, 4.104, 5.4], [8.532, 8.677, 2.22], [10.233, 10.259, 3.098], [9.959, 3.176, 4.664], [1.305, 8.688, 6.668], [9.345, 9.686, 7.616], [3.423, 5.529, 8.93], [3.785, 9.41, 6.031], [4.031, 2.114, 1.97], [6.577, 8.909, 7.548], [4.374, 5.561, 4.638], [6.403, 9.062, 4.955], [3.129, 6.94, 6.055], [10.176, 1.424, 9.012], [5.961, 8.477, 1.884], [0.591, 8.131, 0.287], [0.011, 4.65, 7.321]], "Si": [[3.814, 7.015, 9.527], [9.464, 5.547, 8.248], [8.821, 6.976, 4.45], [1.559, 4.986, 1.846], [1.802, 7.858, 1.41], [10.082, 8.464, 6.897], [9.628, 4.238, 3.503], [1.433, 0.13, 2.804], [6.086, 1.379, 9.103], [8.892, 1.533, 10.013], [2.862, 8.323, 6.896], [1.256, 1.596, 8.483], [7.198, 3.886, 9.164], [3.073, 1.488, 0.709], [8.495, 0.003, 2.182], [9.721, 7.449, 9.813], [5.433, 2.744, 5.905], [2.676, 4.202, 9.493], [7.468, 8.026, 1.119], [9.447, 10.088, 4.601], [6.977, 5.413, 2.563], [4.292, 4.469, 3.445], [6.423, 0.227, 4.458]]}}, "notes_on_the_results": {"known_limit": "Over the 6 cells of amorphous Si₆₀Al₂₅B₁₅ oxynitride with 42% N, 3 of the 36 B atoms have only two neighbours. The learned potential's fast quench often leaves such atoms, so boron's coordination here, and the properties that depend on it, needn't be a real glass's."}, "run_times": ["melt and quench on the learned potential PET-MAD-S 1.6, 6 runs (97 to 102 atoms): 4,579 to 5,098 s each on 4 vCPUs (AMD EPYC).", "r²SCAN+rVV10 relaxation in VASP, 6 runs (97 to 102 atoms): 163 to 452 s each on 16 vCPUs (AMD EPYC, Intel Xeon).", "r²SCAN response to a field in VASP, 4 runs (97 to 102 atoms): 535 to 1,234 s each on 16 vCPUs (AMD EPYC, Intel Xeon).", "r²SCAN+rVV10 force constants in VASP, 4 runs (97 to 102 atoms): 358 to 825 s each on 16 vCPUs (AMD EPYC, Intel Xeon).", "r²SCAN+rVV10 elastic constants in VASP, 6 runs (97 to 102 atoms): 483 to 1,062 s each on 16 vCPUs (AMD EPYC, Intel Xeon).", "HSE06 levels in VASP, 4 runs (97 to 102 atoms): 78 to 110 s each on 16 vCPUs (AMD EPYC, Intel Xeon).", "r²SCAN optical spectrum in VASP, 4 runs (97 to 102 atoms): 280 to 363 s each on 16 vCPUs (AMD EPYC, Intel Xeon)."]}